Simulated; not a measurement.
{"formula": "Li2PuBr6", "space_group": "P-31m", "property": "band gap", "method": {"name": "HSE06, without phonons or spin–orbit coupling", "program": "dft", "known_error": "We have no test on such magnets, and in our tests on four magnetic dioxides of actinides HSE06 missed the measured gap by 0.3 eV on average."}, "notes": ["The least direct gap is taken within one spin.", "HSE06's band edges were sought on its k-mesh, at points where the ground state's bands lie at or near their edges, and where its own levels pointed to a narrower gap. So a place that symmetry doesn't fix is usually taken from those bands, and is only rough.", "Spin–orbit coupling, which is left out, splits a partly filled f shell, and may change this gap markedly.", "Coordinates of k are in the reciprocal axes of the conventional cell.", "The remaining notes are on the crystal's structure and ground state.", "A partly filled 5f shell has several states in r²SCAN, and a calculation can end in one that is up to 0.1 eV per atom above the lowest, with another gap and another ranking of the magnetic orders.", "r²SCAN puts the filled 5f levels of plutonium too high and the empty ones too low, so the real gap may be much wider than r²SCAN's, as it was by 1.5 to 2 eV in our tests of three dioxides.", "r²SCAN+rVV10 can choose the wrong magnetic order, or give one to a crystal that really has none."], "caution": "The crystal's structure or ground state is in some doubt; see the notes after the results.", "structure": {"cell": {"a": 6.819, "c": 6.265}, "sites": [["Li", "2c", "1/3", "2/3", 0], ["Pu", "1a", 0, 0, 0], ["Br", "6k", 0.3361, 0, 0.2451]], "relaxed_in": "r²SCAN+rVV10", "starting_structure": "a guess, made by putting other elements into another crystal's structure, and relaxing or resizing it with learned potentials"}, "values": {"band_gap_eV": 2.17, "gap_type": "indirect", "valence_top_at": "A", "conduction_bottom_at": "near k = (0.23, 0.22, 0.27)", "least_direct_gap_eV": 2.22, "least_direct_gap_at": "A", "band_gap_with_spin_orbit_eV": null}, "ground_state": {"method": "r²SCAN+rVV10", "program": "dft", "energy_above_hull_meV_per_atom": 0, "band_gap_eV": 0.86, "band_gap_with_spin_orbit_eV": 0.76, "magnetic_order": "ferromagnetic", "kind_of_order_is_decided_in_this_method": false}, "notes_on_the_results": {"notes": ["Both edges belong to the majority spin.", "HSE06 with spin–orbit coupling isn't set up here for magnets. The change that the coupling makes in r²SCAN+rVV10 would leave a gap of 2.07 eV, but what it does to this partly filled shell there needn't hold in HSE06.", "The remaining notes are on the crystal's structure and ground state.", "The ground state's moments on plutonium are the spins alone, without the orbital moments that spin–orbit coupling brings. The real moments on plutonium, and their order, may be quite different, or they may vanish.", "The magnetic order is undecided, since the lowest states are too close to rank with confidence.", "The gap depends on the order: in r²SCAN+rVV10 and on the same k-points, another state, with opposed spins and no net moment, has a gap that is 0.09 eV wider.", "A distortion to a lower symmetry strains the crystal by up to 1.1% and shifts atoms by up to 0.02 Å, which is averaged out in the structure that is given."]}, "run_times": {"this_property": ["HSE06 single point with band energies, 2 runs (9 atoms, 36 k-points, bands at 5 k-points, spin-polarised): 6.8 to 9.7 min each on 16 vCPUs (Intel Xeon).", "PBEsol+U single point, 3 runs (9 atoms, 12 k-points, spin-polarised): 13 to 49 s each on 4 vCPUs (Intel Xeon), summing to 94 s.", "PBEsol+U search for the lowest filling of the orbitals (9 atoms, 12 k-points, spin-polarised, light settings): 2.3 min on 4 vCPUs (Intel Xeon).", "Together these used 4.7 vCPU-hours."]}}